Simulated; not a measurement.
{"formula": "PtP2S6", "space_group": "C2", "property": "quasiparticle band gap", "method": {"name": "G₀W₀ from r²SCAN, without phonons or spin–orbit coupling, but for the values that name the coupling", "program": "dft", "known_error": "In our tests on nine compounds of Fe, Co, Ni, Ru or Pt without moments, whose gaps are under 3 eV, G₀W₀ from r²SCAN missed the measured gap by 0.25 eV on average, and was usually too wide."}, "notes": ["For the gap with spin–orbit coupling, each band edge is moved as the coupling moves it in r²SCAN.", "The DFT code gives the quasiparticle levels, and our own scripts extrapolate them in plane waves and k-points and interpolate them onto a denser mesh of k-points.", "Coordinates of k are in the reciprocal axes of the conventional cell."], "values": {"band_gap_eV": 2.03, "gap_type": "indirect", "valence_top_at": "near k = (0.39, 1, −0.22)", "conduction_bottom_at": "near k = (0.34, 0, −0.25)", "least_direct_gap_eV": 2.24, "least_direct_gap_at": "near k = (0, 0.71, 0.5)", "numerical_error_eV": 0.06, "quasiparticle_weight_at_valence_top": 0.74, "quasiparticle_weight_at_conduction_bottom": 0.75, "gap_between_the_same_states_in_r²SCAN_eV": 1.27, "gap_between_the_same_states_with_bare_exchange_eV": 7.1, "band_gap_with_spin_orbit_eV": 1.97, "valence_top_with_spin_orbit_at": "near k = (0.33, 1, −0.15)", "least_direct_gap_with_spin_orbit_eV": 2.25}, "structure": {"cell": {"a": 5.784, "b": 10.016, "c": 6.705, "beta": 106.22}, "sites": [["Pt", "2a", 0, 0, 0], ["P", "4c", 0.0548, 0.6667, 0.1679], ["S", "4c", 0.2378, 0.8411, 0.2447], ["S", "4c", 0.2372, 0.1596, 0.2427], ["S", "4c", 0.2398, -0.0002, 0.7568]], "relaxed_in": "r²SCAN+rVV10", "starting_structure": "a calculated one from the Alexandria database"}, "ground_state": {"method": "r²SCAN+rVV10", "program": "dft", "energy_above_hull_meV_per_atom": 8, "band_gap_eV": 1.26, "band_gap_with_spin_orbit_eV": 1.2, "magnetic_order": "none"}, "notes_on_the_results": {"notes": ["G₀W₀ starts from r²SCAN without rVV10, whose gap on this structure is 1.27 eV.", "On 100 k-points, with the screening and the empty bands cut off at 100 eV, G₀W₀'s gap is an unconverged 2.08 eV. Extrapolating the mesh, from 64 and 100 points, changes that by 0.00 eV. Extrapolating the basis, by runs with harder PAW files and cutoffs of up to 260 eV on a coarser mesh, and by a remainder that is fitted to higher cutoffs in small cells, changes it by −0.04 eV. An edge lies between the mesh's points, where the correction is interpolated. The numerical error is about ±0.06 eV, mostly from the basis."]}, "run_times": {"this_property": ["G₀W₀@r²SCAN quasiparticle energies with their ground state, 2 runs (9 atoms, 455 bands, 100 eV screening cutoff): 59 s (4×4×4 k-mesh) and 1.7 min (100 k-points) on 16 vCPUs (Intel Xeon).", "G₀W₀@r²SCAN quasiparticle energies with their ground state, 4 runs (9 atoms, 3 k-points): from 5 s (455 bands, 100 eV screening cutoff) to 37 s (1,807 bands, 260 eV screening cutoff) on 4 vCPUs (AMD EPYC), summing to 62 s.", "r²SCAN+rVV10 single point with band energies, 2 runs (9 atoms, 48 k-points): 5 s (bands at 5 k-points) and 9 s (bands at 49 k-points) on 4 vCPUs (AMD EPYC).", "r²SCAN single point, 2 runs (9 atoms): 7 s (48 k-points) and 19 s (192 k-points) on 4 vCPUs (AMD EPYC).", "r²SCAN single point with band energies, 3 runs (9 atoms, 48 k-points): from 9 s (bands at 10 k-points) to 23 s (bands at 120 k-points) on 4 vCPUs (AMD EPYC), summing to 44 s.", "r²SCAN+SOC single point with band energies (9 atoms, 48 k-points, with a search for the band edges over many further k-points): 12 s on 16 vCPUs (Intel Xeon).", "r²SCAN single point with band energies (9 atoms, 48 k-points, bands at 5 k-points): 4 s on 4 vCPUs (AMD EPYC).", "Together these used 56 vCPU-minutes."]}}